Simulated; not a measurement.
{"formula": "Ca5Al2Sb6", "space_group": "Pbam", "property": "spin–orbit splittings at the band edges", "method": {"name": "r²SCAN with spin–orbit coupling", "program": "dft", "known_error": "In our tests on 11 semiconductors with no atom heavier than tellurium, r²SCAN's split-off energies were typically 5% under the measured ones (in Carrier and Wei, arXiv:cond-mat/0403409), while its gaps are usually too narrow, and its spin splittings have had only one test against measurement (Sakano et al., arXiv:1205.3005)."}, "notes": ["The bands, and so the gap, were made self-consistent with spin–orbit coupling, with no atom moved.", "The crystal has an inversion, which with time reversal keeps every level twofold, so no band's spins are split.", "Coordinates of k are in the reciprocal axes of the conventional cell."], "caution": "The crystal's structure or ground state is in some doubt; see the notes after the results.", "structure": {"cell": {"a": 12.033, "b": 14.018, "c": 4.456}, "sites": [["Ca", "2a", 0, 0, 0], ["Ca", "4g", 0.0922, 0.2477, 0], ["Ca", "4g", 0.1742, 0.513, 0], ["Al", "4h", 0.169, 0.7117, 0.5], ["Sb", "4g", 0.1612, 0.8212, 0], ["Sb", "4h", 0.0241, 0.4002, 0.5], ["Sb", "4h", 0.1562, 0.0939, 0.5]], "relaxed_in": "r²SCAN+rVV10", "starting_structure": "a calculated one from the Materials Project"}, "values": {"r²SCAN_gap_without_the_coupling_eV": 0.39, "r²SCAN_gap_with_the_coupling_eV": 0.33, "valence_top_at": "near k = (0, 0.48, 0)", "conduction_bottom_at": "near k = (0, 0.48, 0)", "valence_spin_splitting_meV": 0, "valence_spin_splitting_coefficient_α_eV_Å": 0, "conduction_spin_splitting_meV": 0, "conduction_spin_splitting_coefficient_α_eV_Å": 0}, "measured": ["Measured: band gap 0.5 eV.", "Measured: optical gap 0.65 eV (Ca5Ga2As6 type, optical absorption)."], "ground_state": {"method": "r²SCAN+rVV10", "program": "dft", "energy_above_hull_meV_per_atom": 0, "magnetic_order": "none"}, "notes_on_the_results": {"notes": ["Without the coupling, neither edge is a threefold level that lies clear of the other bands, so no split-off energy is given.", "The remaining notes are on the crystal's structure and ground state.", "The ground state's band edges weren't searched for again with spin–orbit coupling, so its gap with that may be too wide.", "In r²SCAN+rVV10, a gap as narrow as this crystal's is often half the real one, or less."]}, "run_times": {"this_property": ["r²SCAN single point, 2 runs (26 atoms): 22 s (12 k-points) and 56 s (81 k-points) on 4 vCPUs (Intel Xeon).", "r²SCAN single point with band energies (26 atoms, 40 k-points, bands at 71 k-points): 4 s on one H100 GPU.", "r²SCAN single point with band energies, 2 runs (26 atoms, 40 k-points): 28 s (bands at 12 k-points) and 73 s (bands at 7 k-points) on 4 vCPUs.", "r²SCAN+SOC single point with band energies (26 atoms, 20 k-points, with a search for the band edges over many further k-points): 50 s on 16 vCPUs (AMD EPYC).", "Together these used 25 vCPU-minutes and 4 s of an H100."]}}